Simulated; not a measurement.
{"formula": "BaNiIrSi2", "space_group": "I-4m2", "property": "orbital make-up of the electronic states", "method": {"name": "r²SCAN, with Löwdin's projections of the states", "program": "our DFT code", "known_error": "In our tests on 61 crystals, our DFT code and VASP agreed within 0.05 eV on a centre and 1 point on a share nine times in ten, but another choice of orbitals often changes a share by 10 to 60% of itself, and typically moves a centre by 0.1 eV, or by 0.3 for an early metal's d and 0.7 for a metal's p."}, "notes": ["Our DFT code projects the states on free atoms' orbitals, made orthogonal by Löwdin's method, and our own script averages over energy, so counts and shares are approximate.", "A shell's centre is the mean energy of the middle 80% of its filled states, over all its element's atoms, and its marks are the means around their 10% and 90% points. Its count includes its share of the bonds, so a formally empty shell has one too.", "Energies are from the Fermi level, and states are counted down to −12 eV, or −17 for Ba 5p and Si 3p. A shell may have gaps between its marks, so its centre is a mean and needn't be a level. Weight in a distant band can pull a mark far out, and the centre too.", "Densities of states are of both spins, and are converged to about 5%, except beside narrow peaks and in dips. Those at the Fermi level are averaged over about 0.1 eV, so beside a steep edge they take in its tail.", "The rest of the states lies in shells that aren't named, such as most elements' outer s, or in no orbital, as between the atoms. Most metals' empty p shells aren't projected on, so their neighbours' counts and shares take in part of that weight.", "The empty d shell of Ba is projected on for the shares, and not for the counts.", "The d shell of Ba is wide enough to take in part of the neighbours' states, so its weight at the Fermi level can be too high.", "These states are calculated without spin–orbit coupling, which would split Ba 5p and Ir 5d."], "values": {"filled_shells": {"Ba 5p": {"electrons_per_atom": 6.0, "centre_eV": -13.91, "lower_mark_eV": -14.3, "upper_mark_eV": -13.1}, "Ni 3d": {"electrons_per_atom": 8.9, "centre_eV": -2.54, "lower_mark_eV": -4.2, "upper_mark_eV": -1.5}, "Ir 5d": {"electrons_per_atom": 8.2, "centre_eV": -3.88, "lower_mark_eV": -6.2, "upper_mark_eV": -1.7}, "Si 3p": {"electrons_per_atom": 3.1, "centre_eV": -3.55, "lower_mark_eV": -6.4, "upper_mark_eV": -0.9}}, "states_at_the_fermi_level_per_eV_per_atom": 0.48, "mean_states_per_eV_per_atom_in_ranges_from_the_fermi_level": {"−1.5 to 0 eV": 0.38, "−0.3 to 0 eV": 0.38, "0 to 0.3 eV": 0.68, "0 to 1.5 eV": 0.57}, "shares_at_the_fermi_level_percent": {"Si 3p": 29, "Ni 3d": 24, "Ir 5d": 20, "Ba 5d": 15, "the rest": 12}, "states_at_the_fermi_level_per_eV_per_atom_of_its_element": {"Ba 5d": 0.35, "Ni 3d": 0.59, "Ir 5d": 0.47, "Si 3p": 0.36}}, "structure": {"cell": {"a": 3.966, "c": 12.82}, "sites": [["Ba", "2a", 0, 0, 0], ["Ni", "2c", 0, 0.5, 0.25], ["Ir", "2d", 0, 0.5, 0.75], ["Si", "4e", 0, 0, 0.3449]], "relaxed_in": "r²SCAN", "starting_structure": "a calculated one from the Alexandria database"}, "ground_state": {"method": "r²SCAN", "program": "our DFT code", "energy_above_hull_meV_per_atom": 89, "magnetic_order": "none"}, "notes_on_the_results": {"notes": ["Within 1.5 eV of the Fermi level the density of states, per eV and atom and averaged over about 0.1 eV, is highest (0.78) at the lower end of that range. Within 1.5 eV of the Fermi level it is lowest (0.25) at −0.55 eV."]}, "run_times": {"this_property": ["Our DFT code, r²SCAN single point with density of states, 2 runs (5 atoms, 9×9×9 k-mesh, 17×17×17 k-mesh for the density of states): 2.2 min each on 4 vCPUs (Intel Xeon).", "Of these, the runs added for the analysis of the shells (methods run: r²SCAN) used 8.7 vCPU-minutes.", "Of these, the runs added for the analysis of the Fermi level (methods run: r²SCAN) used 8.9 vCPU-minutes.", "A calculation may also rest on runs that weren't added for it."]}}